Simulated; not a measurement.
{"material": "amorphous Ge₅₀Si₂₀Se₃₀", "nominal_atomic_percent": {"Ge": 50.0, "Se": 30.0, "Si": 20.0}, "how_its_cells_were_made": "A learned potential (a NEP) cooled 6 melts of about 100 atoms (starting temperature 1200 K) at 0.7 K/ps, under 0.3 GPa, and another, PET-MAD, annealed them. VASP, in r²SCAN+rVV10 without spin, then relaxed each glass's atoms and volume at 0 K. The melts were cooled under a load, which was chosen to bring six trial glasses near their measured densities. So fast a quench leaves more disorder than a real glass has, and the composition may really crystallise or unmix.", "cell": "Number 3 of 6. One cell's values scatter about the glass's.", "atoms_in_the_cell": {"Ge": 50, "Se": 30, "Si": 20}, "structure": {"method": "A learned potential's quench, last relaxed in r²SCAN+rVV10 by our DFT code.", "cubic_cell_side_angstrom": 13.507, "positions_angstrom": {"Ge": [[10.53, 10.94, 4.64], [0.7, 8.69, 10.14], [5.48, 9.51, 7.09], [7.8, 10.19, 7.06], [9.87, 7.21, 4.75], [4.46, 3.39, 7.15], [7.37, 10.28, 3.01], [2.85, 9.74, 12.97], [8.67, 8.35, 8.49], [1.9, 7.6, 12.03], [8.3, 11.01, 12.49], [12.93, 11.41, 1.68], [0.44, 11.1, 10.44], [6.79, 9.12, 12.06], [3.94, 10.1, 1.67], [5.86, 3.21, 13.39], [10.6, 10.56, 11.81], [7.33, 12.87, 11.19], [5.23, 6.78, 9.59], [12.94, 2.95, 0.48], [5.08, 12.29, 10.4], [5.1, 5.63, 13.31], [6.57, 7.54, 0.37], [2.02, 8.71, 8.04], [5.85, 6.74, 3.8], [8.19, 5.85, 3.48], [4.5, 12.37, 2.64], [7.44, 7.48, 10.39], [7.34, 1.77, 11.86], [6.14, 1.58, 7.8], [1.85, 11.9, 12.26], [8.59, 11.68, 1.35], [0.68, 12.32, 8.38], [4.63, 10.02, 11.2], [5.82, 3.05, 2.34], [7.9, 12.71, 7.28], [4.22, 8.89, 9.06], [9.34, 2.15, 1.72], [13.14, 1.0, 8.7], [5.44, 5.62, 7.51], [2.62, 7.34, 5.97], [12.01, 12.55, 11.27], [3.74, 2.16, 12.59], [2.69, 3.86, 11.04], [10.76, 12.12, 2.48], [8.66, 9.37, 4.89], [9.76, 5.5, 12.89], [2.48, 0.56, 9.2], [4.04, 1.34, 2.61], [3.75, 6.07, 11.34]], "Se": [[11.63, 4.61, 5.16], [0.89, 12.13, 3.44], [2.34, 1.87, 1.02], [7.7, 0.45, 1.19], [5.86, 2.57, 10.07], [1.99, 8.58, 3.96], [8.26, 5.32, 11.03], [13.45, 13.0, 13.46], [7.65, 4.8, 7.36], [3.22, 5.59, 1.36], [10.31, 12.75, 6.35], [1.59, 5.19, 5.72], [4.05, 11.61, 6.45], [9.74, 2.06, 11.56], [5.33, 11.82, 0.44], [8.98, 12.95, 9.47], [12.72, 6.51, 8.08], [0.32, 4.28, 11.23], [6.33, 12.09, 4.16], [2.81, 1.65, 4.62], [2.35, 3.01, 8.72], [13.2, 5.31, 1.35], [0.01, 1.48, 6.34], [9.97, 8.53, 1.62], [7.98, 2.02, 5.16], [12.9, 2.07, 2.88], [10.69, 9.56, 9.41], [13.34, 9.2, 0.92], [12.31, 9.6, 5.51], [10.77, 3.2, 8.32]], "Si": [[11.58, 2.61, 6.25], [3.37, 0.1, 11.43], [10.13, 1.21, 5.1], [1.86, 10.85, 6.93], [4.53, 13.21, 8.22], [11.6, 6.85, 12.06], [8.01, 3.39, 3.29], [12.05, 7.69, 9.91], [4.47, 4.87, 3.14], [3.38, 3.87, 5.03], [5.02, 7.39, 5.93], [10.98, 5.25, 7.28], [10.96, 0.95, 2.94], [9.09, 6.54, 6.94], [0.14, 6.01, 12.75], [11.35, 8.81, 13.3], [8.64, 6.68, 1.18], [5.74, 8.63, 2.3], [0.87, 10.35, 4.87], [10.44, 3.23, 13.4]]}}, "density": {"method": "The volume that VASP's r²SCAN+rVV10 gave after the learned potential's quench.", "known_error": "It was about 4% under the measured density in 32 chalcogenide glasses and films.", "g_per_cm3": 4.42}, "thermal_conductivity": {"method": "Calculated by the harmonic theory of Allen and Feldman, in r²SCAN+rVV10 without spin, by our plane-wave PAW DFT code. That relaxed the cell's atoms again at its volume, to 0.003 eV/Å, and found its force constants by perturbation theory, at 300 eV and Γ. They were interpolated to 4×4×4 wavevectors, with the long-ranged forces of the Born charges. A mode's diffusivity sums its couplings to the others by the heat flux, and we gave that sum's delta function a Gaussian's standard deviation of 0.57 meV, which is four spacings of the lower half of the modes. The modes have Bose–Einstein statistics, and the structure is frozen at every temperature. Anharmonicity, the long free paths of sound waves, any electrons' heat and a film's interfaces are left out.", "known_error": "It usually reads low, and it failed its check on changes. For about 35 chalcogenide glasses and films at room temperature, it gave a median of about 0.75 of the measured value, and 0.6 to 1.15 for eight in ten. Most bulk selenides read about 0.7, as did Ge₂Sb₂Te₅, the best-measured film, while one laboratory's films and two Te-rich glasses mostly read high. It followed the changes among bulk Ge–Ga–Se glasses, but among like tellurides it did worse than assuming none. Other temperatures are unchecked, and many such glasses soften or crystallise below 600 K.", "at_300_k_w_per_m_k": 0.26, "along_x_y_and_z_at_300_k_w_per_m_k": [0.231, 0.285, 0.264], "by_temperature_w_per_m_k": {"100 K": 0.22, "150 K": 0.242, "200 K": 0.252, "250 K": 0.257, "300 K": 0.26, "400 K": 0.263, "500 K": 0.264, "600 K": 0.265}}, "dielectric_response": {"method": "Perturbation theory in r²SCAN+rVV10 by our DFT code, on one shifted k-point, with the ions' part from the harmonic modes at Γ. One soft mode can dominate that part in a cell.", "known_error": "These weren't checked against measurements, and defect levels in a quenched cell's gap can inflate them. In 99 chalcogenide cells the electronic constant was a median 6% above that of a method in VASP, and the static one 9%. In this cell, the program warned that the k-points may be too few for this response.", "electronic_dielectric_constant": 13.8, "static_dielectric_constant": 17.6, "mean_born_charges_e": {"Ge": 0.69, "Se": -1.85, "Si": 1.04}}, "run_times": ["r²SCAN+rVV10 relaxation, perturbation theory with a field and Allen–Feldman sums in our DFT code (100 atoms): 785 s on 16 vCPUs (AMD EPYC)."]}